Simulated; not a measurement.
{"fragment": "Cu(CF3C(O)CC(CF3)O)(hfac)", "formula": "CuC10HO4F12", "abbreviations": {"hfac": "hexafluoroacetylacetonate, C5HO2F6"}, "face": "η₂-CuAl(001)", "about": "Part of a network of reactions for the thermal atomic layer deposition of CuAl on itself. The slab was cut from the crystal at rev-vdW-DF2's lattice (a = 12.064, b = 4.085, c = 6.914 Å), and is 11.3 Å thick, with its lowest 70% of atoms held and Al and Cu outermost. That cell is monoclinic, with β = 124.9°. In rev-vdW-DF2 it had the lowest surface energy of 43 endings of 6 low-index faces that aren't polar, each in its smallest cell, at chemical potentials midway between those of the film's equilibria with its two neighbouring solids. In rev-vdW-DF2's tests of this slab with Cl, CO and an adatom, a finer k-mesh than the energies' moved an energy of adsorption by up to 0.02 eV (1.6%), a wider cell (where the site was the same) by 0.01 eV (1.1%), and more held layers by 0.05 eV (3.6%), where the percentages are of those energies' mean size. The film is taken to be this form of the crystal, though it may grow in another, or be amorphous.", "method": "Plane-wave PAW DFT. rev-vdW-DF2 made the structures and vibrations, from starts that learned potentials proposed, and r²SCAN+rVV10, optB88-vdW and RPBE are single points on those structures. optB88-vdW is close kin to rev-vdW-DF2, so their agreement shows little, and RPBE has no dispersion, so it binds large fragments too weakly. A star marks what is adsorbed. Each fragment is alone in its cell on a clean face, where a film that grows is crowded and rough. Energies are electronic, with no zero-point energy unless they say so. The slab is Al72Cu66, with its lowest 96 atoms held, in a cell of 1.48 nm² by 30 Å, with a dipole correction. Its k-mesh is 2×2 shifted for structures and 3×3 shifted for energies, which are extrapolated from a Gaussian smearing of 0.2 eV. Each energy had a search for lower electronic states. rev-vdW-DF2's also tested for a magnet, and the other methods have spin only where it found one. Free molecules and solids were relaxed in rev-vdW-DF2 too, in cells and meshes of their own, and each method has one cutoff for them and the slab. Atoms count as bonded within 1.22 times the sum of their covalent radii plus 0.1 Å, and hollows of different stacking aren't told apart. Wavenumbers are with the slab held still, so by the reduced mass the stretch of a bond to one of its atoms is too low, by up to about half where that atom is much the lighter.", "search": "The learned potential PET-MAD relaxed 112 starts, which were made by docking it at random sites. It then tried 96 changes to the lowest. Another learned potential relaxed 144 more starts. DFT relaxed 4 of the proposed structures.", "known_errors": ["Against 9 binding energies of H, O and small molecules on Ru, Rh and Ir, derived from measurements, the mean absolute error was 0.33 eV (29% of the mean size) in rev-vdW-DF2, 0.49 (43%) in r²SCAN+rVV10, 0.33 (29%) in optB88-vdW and 0.29 (25%) in RPBE. In rev-vdW-DF2, all of them were too strong. RPBE's error is mostly that of NH₃ and two alkanes, which it binds too weakly or not at all. In rev-vdW-DF2, 7 differences between them of over 0.2 eV (0.61 on average) were 25% off, and 100% had the right sign. So rev-vdW-DF2 missed our pass mark (0.2 eV and 25%, with differences under 50% off and 85% right in sign). Trends between faces are barely tested. No measured case had a halogen, a precursor or a large ligand, or was on Mo or a compound.", "In all 26 whole reactions that were checked against tabulated enthalpies (of metal halides, carbonyls and RuO₄), all four methods put the way from the gaseous precursor to the film too far uphill, by a mean 1.6 to 1.9 eV a molecule (47% to 57% of the mean size). Their spread doesn't show this error, and how it's shared among the steps is unknown.", "A random 75 early fragments were searched again, about three times as hard and from another seed. In rev-vdW-DF2 that found a state over 0.1 eV lower (3% of a mean formation energy) in 6 of them, by at most 0.8 eV. The larger ones among them had had about 50 to 65 starts on PET-MAD, where later ones have 112."], "first_starts_that_became_something_else_on_PET-MAD": {"Cu(CF2C(O)CC(CF3)O)(hfac)* + F*": 20, "Cu(CF2C(O)CHC(CF3)O)(CF3C(O)CC(CF3)O)* + F*": 17, "Cu(CF2C(O)CHC(CF3)O)(CF2C(O)CC(CF3)O)* + 2 F*": 6, "Cu(CF3C(O)CC(CF3)O)* + hfac*": 6, "others": 18}, "formation_energy_eV": {"reaction": "Cu(solid) + 4 H2O(g) + 10 CH4(g) + 12 HF(g) → Cu(CF3C(O)CC(CF3)O)(hfac)* + 29.5 H2(g)", "rev-vdW-DF2": 15.34, "r²SCAN+rVV10": 16.59, "optB88-vdW": 14.22, "RPBE": 21.15, "range": "6.93 eV, 41% of their mean size (2.37 eV without RPBE)", "signs": "agree"}, "in_rev-vdW-DF2": {"bonded": "Cu to 3 Al and 2 Cu; O to 1 Al (×3); C to 1 Al (×2)", "bonds_to_the_slab_Å": {"Cu1–Cu(s)": [2.46, 2.6], "Cu1–Al(s)": [2.49, 2.6, 2.8], "O2–Al(s)": [1.82], "C6–Al(s)": [2.15], "O7–Al(s)": [1.78], "O16–Al(s)": [1.77], "C18–Al(s)": [2.05]}, "own_bonds_Å": {"Cu1–O2": 2.1, "O2–C3": 1.37, "C3–C4": 1.35, "C4–C6": 1.48, "C6–O7": 1.42, "C6–C8": 1.53, "C8–F9": 1.35, "C8–F10": 1.35, "C8–F11": 1.4, "C3–C12": 1.51, "C12–F13": 1.38, "C12–F14": 1.35, "C12–F15": 1.35, "O16–C17": 1.31, "C17–C18": 1.37, "C18–C19": 1.43, "Cu1–O20": 2.02, "C19–O20": 1.25, "C19–C21": 1.55, "C21–F22": 1.34, "C21–F23": 1.37, "C21–F24": 1.34, "C17–C25": 1.54, "C25–F26": 1.36, "C25–F27": 1.35, "C25–F28": 1.35}, "bader_charge_e": -3.76, "bader_charges_e": {"Cu1": 0.25, "O2": -1.33, "C3": 0.53, "C4": -0.02, "C6": 0.06, "O7": -1.29, "C8": 1.68, "F9": -0.62, "F10": -0.63, "F11": -0.67, "C12": 1.72, "F13": -0.64, "F14": -0.62, "F15": -0.63, "O16": -1.35, "C17": 0.7, "C18": -0.58, "C19": 0.89, "O20": -1.08, "C21": 1.77, "F22": -0.62, "F23": -0.63, "F24": -0.63, "C25": 1.76, "F26": -0.62, "F27": -0.61, "F28": -0.62}, "work_function_eV": {"clean": 4.1, "with_it": 5.4}, "d_band_centre_of_the_bonded_atoms_when_clean_eV": -3.66, "largest_move_of_a_slab_atom_Å": 0.52, "poses_and_their_eV_above_it_on_the_structures_mesh": [["Cu to 3 Al and 2 Cu; O to 1 Al (×3); C to 1 Al (×2)", 0.0], ["Cu to 3 Al and 2 Cu; O to 1 Al (×3); C to 1 Al and 1 Cu; C to 1 Al", 0.33]], "structure_Å": "Cu1 0.00 0.00 1.42; O2 1.92 0.69 1.92; C3 2.20 1.79 2.69; C4 1.53 2.96 2.74; H5 1.95 3.70 3.42; C6 0.29 3.35 2.03; O7 -0.54 2.26 1.69; C8 -0.50 4.31 2.91; F9 -0.97 3.76 4.04; F10 0.25 5.39 3.25; F11 -1.62 4.82 2.26; C12 3.38 1.53 3.60; F13 4.48 1.12 2.89; F14 3.11 0.55 4.48; F15 3.76 2.63 4.29; O16 3.05 -3.44 1.90; C17 2.08 -3.00 2.67; C18 0.86 -2.54 2.26; C19 -0.19 -2.11 3.12; O20 -0.75 -0.99 3.01; C21 -0.93 -3.09 4.07; F22 -1.24 -2.52 5.24; F23 -2.09 -3.45 3.46; F24 -0.23 -4.22 4.30; C25 2.55 -2.95 4.13; F26 1.69 -2.25 4.92; F27 2.67 -4.19 4.65; F28 3.76 -2.35 4.22; Cu(s) 0.25 -0.09 -1.17; Al(s) -1.12 1.77 0.08; Al(s) 0.35 -2.31 0.29; Cu(s) -1.84 -0.77 -0.02; Al(s) 2.43 0.64 0.17; Al(s) 0.99 4.38 0.27; Al(s) 3.65 -3.27 0.24"}, "doubts": ["Some of these results are doubtful; see the notes after them."], "notes_on_the_results": {"doubts": ["In DFT 1 of its 4 starts didn't stay whole, and the lowest of those became Cu(CF2C(O)CHC(CF3)O)(CF3C(O)CC(CF3)O)* + F*, so this minimum may be a high and short-lived one, whose energy is no guide to how strongly the face binds it."]}, "run_times": ["a search for a fragment's poses with the learned potential PET-MAD (166 atoms): 2,526 s on 16 vCPUs (AMD EPYC).", "relaxations with a learned potential, and not DFT (166 atoms): 42 s on one shared H100.", "rev-vdW-DF2 relaxation of a slab, 5 runs (138 to 166 atoms): 83 to 1,937 s each on 16 vCPUs (AMD EPYC, Intel Xeon).", "rev-vdW-DF2 single point on a slab, with a search for lower electronic states, 2 runs (138 atoms): 58 to 892 s each on 16 vCPUs (AMD EPYC, Intel Xeon).", "r²SCAN+rVV10 single point on a slab, with a search for lower electronic states, 2 runs (138 to 166 atoms): 311 to 906 s each on 16 vCPUs (AMD EPYC, Intel Xeon).", "optB88-vdW single point on a slab, with a search for lower electronic states, 2 runs (138 to 166 atoms): 235 to 238 s each on 16 vCPUs (Intel Xeon).", "RPBE single point on a slab, with a search for lower electronic states, 2 runs (138 to 166 atoms): 125 to 166 s each on 16 vCPUs (AMD EPYC, Intel Xeon).", "a run of the DFT code that needed more memory (166 atoms): 839 s on 16 vCPUs (AMD EPYC).", "rev-vdW-DF2 single point on a slab, with a search for lower electronic states (166 atoms): 761 s on 32 vCPUs (Intel Xeon).", "rev-vdW-DF2 force constants of an adsorbate by finite differences in the DFT code, 5 runs (166 atoms): 970 to 2,796 s each on 16 vCPUs (AMD EPYC, Intel Xeon)."]}